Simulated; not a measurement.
{"material": "amorphous SiO₂/largely crystalline HfO₂ with an oxide layer of 75% Zr and 25% Ge", "family": "dipole layers between amorphous silica and largely crystalline hafnia", "design": {"dopant": "Zr", "codopant": "Ge", "share": 25}, "added_cations_1e14_per_cm2": {"Ge": 1.81, "Zr": 5.44}, "method": "Learned potentials made this structure. NEP89 quenched the two films, and PET-MAD relaxed them, and then, with every mass set to 25 u, melted the middle of the stack at 5000 K, held it at 3200 K for 4.5 ps, cooled it to 1400 K in 9 ps and then to 100 K, and relaxed it. r²SCAN at 500 eV (PAW, Γ point, dipole correction) then relaxed it for up to 12 steps, towards 0.12 eV/Å. Atoms tagged 0 stayed where the potentials put them, and those tagged 2 moved as one body. The undoped stacks' and crystalline oxides' values were calculated beforehand in the DFT code, with the same PAW files. A threshold shift is the vacuum step of a blank, which is the same stack with a layer of HfO₂, less this stack's.", "check_against_measurements": "This method missed its check: for six elements, differences between mean shifts were 0.32 V off, where 0.25 was allowed and predicting no change gives 0.44. That supports a large change's direction, and not its size. The other quantities are unchecked. No measured shift was compared for Ge. No measured shift was compared for Zr.", "limits": "There is no silicon channel, gate metal or fixed charge, and the layer was put at the interface by hand. The potentials have no explicit long-range electrostatics. PET-MAD's energies favour large dipoles more than r²SCAN's do, so it probably exaggerates differences between layers. The slab's free faces can set its gap. The melt's height is fixed by an assumed volume for each oxide, which the added thickness mostly repeats.", "note": "This is one small glass. Its step scatters from glass to glass by 0.6 to 1.2 V, depending on the layer, so only the mean of many is a prediction. A state's shares are as the DFT code divides it among the atoms, and another division would give other shares.", "zero_of_the_shifts": "The blank only adds HfO₂ to HfO₂, which should shift nothing, yet its vacuum step lies 0.26 ± 0.05 V from that of the stack with no layer, for an unknown cause. So the zero of these shifts is unsure by about that much, and those from the blank were mostly more negative than the measured ones. This layer's mean shift is negative from the blank and positive from the stack with no layer, so the calculation doesn't show which way it moves a threshold.", "threshold_shift_of_all_cells_V": {"mean": -0.097, "standard_error": 0.07, "cells": 127, "mean_from_the_stack_with_no_layer": 0.168}, "r2SCAN": {"vacuum_step_hafnia_less_silica_eV": -1.84, "slab_gap_eV": 3.985, "highest_filled_state_shares": {"O": 0.94, "Si": 0.04, "Hf": 0.01, "Zr": 0.0, "Ge": 0.0}, "lowest_empty_state_shares": {"O": 0.4, "Si": 0.0, "Hf": 0.51, "Zr": 0.08, "Ge": 0.01}, "threshold_shift_V": 0.502, "largest_force_left_eV_per_angstrom": 0.309, "dopants": {"Ge": {"effective_coordination_number": 4.13, "oxygen_bond_angstrom": 1.787, "share_of_its_oxygens_on_Si": 0.11, "share_of_its_oxygens_on_Hf": 1.0}, "Zr": {"effective_coordination_number": 5.48, "oxygen_bond_angstrom": 2.093, "share_of_its_oxygens_on_Si": 0.39, "share_of_its_oxygens_on_Hf": 0.68}}, "Si_O_Si_bridges": 42, "oxygens_on_one_Si": 13, "O_O_bonds": 0}, "structure_from_the_learned_potentials": {"cell_angstrom": [10.5, 10.5, 30.0], "elements": "O Si O O O O Si O O O Si O O O Si O O Si O Si O Si O O O Si O Si Si O Si Si O O O O Si O O O O O Si O O O O O Si Si Si Si O O O O O O O O Si O O Si Si Si O O Si O Si O Hf O O O Hf Hf Hf O O O Hf Hf O O O Hf Hf O O Hf O O O O Hf O O Hf Hf Hf O O O O O O Hf O Hf O O O O O Hf O Hf Hf O Hf O Hf O O O O O O Hf O Hf O O O O O Hf Hf O O O O Zr Zr O Zr O Zr O O Ge O O O O O O O O Zr Zr O O O O Ge", "tags": "101011110110010110111010100010111101110000100001001010100100000101101100222222211122122112121111122112221122211121212121212121212211221212111211111111111111111111111111", "positions_angstrom": [[1.108, 0.806, 11.351], [9.276, 6.598, 9.186], [3.714, 0.99, 11.469], [2.996, 5.014, 5.469], [7.849, 3.253, 14.2], [7.055, 2.641, 20.413], [2.034, 6.28, 11.928], [9.076, 0.582, 10.592], [1.563, 6.036, 7.2], [8.893, 6.224, 10.704], [10.047, 1.39, 11.567], [9.256, 2.443, 7.754], [2.486, 1.594, 9.194], [10.464, 2.499, 14.773], [8.118, 1.306, 7.643], [7.014, 9.571, 10.754], [2.129, 7.633, 11.058], [5.619, 5.34, 8.74], [6.479, 1.424, 11.534], [2.408, 1.691, 10.768], [6.857, 7.197, 11.846], [3.418, 9.474, 7.724], [6.634, 0.773, 18.815], [8.483, 7.932, 8.668], [4.936, 1.138, 13.734], [4.455, 5.193, 6.172], [5.246, 6.572, 5.81], [1.819, 4.564, 6.537], [8.978, 2.147, 14.321], [4.248, 5.209, 7.83], [5.048, 1.731, 12.248], [0.77, 3.869, 10.65], [1.808, 7.065, 16.373], [0.909, 5.348, 11.216], [0.328, 7.123, 9.133], [3.487, 5.587, 12.066], [6.35, 8.695, 11.957], [2.968, 9.342, 13.403], [0.644, 3.569, 9.041], [4.739, 2.2, 7.887], [10.146, 8.079, 6.759], [4.772, 8.794, 7.148], [8.354, 6.666, 12.192], [6.522, 4.073, 8.221], [7.016, 1.912, 6.609], [3.622, 9.763, 9.326], [6.17, 6.789, 8.268], [2.158, 3.205, 11.168], [5.922, 2.996, 7.13], [5.887, 7.631, 6.895], [7.436, 0.599, 10.501], [8.675, 8.676, 7.243], [1.224, 2.117, 17.091], [8.685, 10.321, 7.291], [10.075, 2.992, 11.326], [0.257, 4.085, 6.434], [2.465, 3.141, 7.058], [8.319, 5.486, 13.261], [2.119, 8.528, 7.577], [7.323, 1.287, 9.058], [10.026, 3.853, 7.887], [3.101, 0.407, 6.99], [5.366, 3.873, 5.87], [4.921, 4.854, 11.875], [0.922, 7.451, 7.639], [7.07, 4.776, 14.257], [4.694, 3.247, 11.947], [9.201, 5.213, 8.288], [5.192, 4.129, 16.707], [5.404, 5.213, 10.338], [3.167, 1.871, 7.738], [7.318, 8.254, 6.405], [9.812, 2.457, 23.001], [8.457, 9.461, 24.462], [3.206, 5.957, 24.471], [8.456, 5.957, 24.463], [9.825, 5.956, 22.994], [7.155, 4.205, 24.1], [9.824, 9.458, 22.992], [9.568, 5.978, 20.727], [6.929, 9.39, 20.346], [9.437, 9.471, 20.844], [1.91, 7.707, 24.101], [7.162, 7.708, 24.092], [1.472, 4.362, 18.882], [8.398, 0.721, 22.511], [6.007, 2.459, 24.529], [0.235, 9.465, 19.096], [5.32, 5.97, 19.116], [3.148, 4.2, 22.52], [1.874, 2.585, 20.556], [1.902, 0.709, 24.108], [9.584, 2.456, 20.899], [1.248, 7.638, 19.036], [4.284, 2.812, 17.173], [9.715, 6.033, 17.188], [8.067, 7.013, 16.893], [0.754, 2.457, 24.531], [5.677, 4.205, 22.716], [5.502, 9.588, 18.825], [3.046, 1.194, 17.229], [4.572, 5.958, 22.999], [0.429, 4.205, 22.718], [6.017, 5.962, 24.521], [8.284, 8.555, 15.77], [1.698, 9.45, 20.735], [3.161, 7.71, 22.517], [5.676, 0.711, 22.716], [4.56, 2.459, 23.008], [4.441, 2.117, 20.952], [2.906, 0.633, 20.518], [6.166, 4.222, 18.074], [6.018, 9.456, 24.522], [4.12, 4.264, 19.618], [5.687, 7.709, 22.705], [6.506, 7.633, 18.328], [7.155, 0.71, 24.1], [9.545, 0.803, 18.947], [4.572, 9.459, 23.0], [0.158, 5.93, 18.887], [3.198, 2.46, 24.489], [2.78, 7.715, 20.433], [8.399, 4.198, 22.512], [8.34, 4.183, 20.435], [0.765, 5.961, 24.525], [0.308, 9.788, 17.134], [3.206, 9.46, 24.473], [2.551, 0.276, 15.526], [0.428, 0.712, 22.717], [3.147, 0.721, 22.522], [4.43, 9.99, 14.757], [4.389, 5.59, 17.055], [1.904, 4.204, 24.107], [8.449, 2.459, 24.48], [1.896, 5.873, 20.817], [0.439, 7.708, 22.708], [8.701, 0.803, 15.284], [8.412, 7.71, 22.507], [8.131, 0.727, 20.333], [8.06, 7.737, 20.378], [3.909, 7.677, 18.483], [0.764, 9.455, 24.524], [9.159, 7.949, 18.776], [4.158, 0.786, 18.896], [1.745, 8.203, 14.604], [0.366, 0.684, 15.748], [7.063, 5.833, 20.178], [3.118, 9.278, 11.201], [5.768, 3.975, 15.27], [8.608, 9.446, 14.116], [5.9, 5.119, 13.106], [9.22, 1.152, 12.955], [3.465, 7.119, 16.81], [4.277, 9.421, 20.598], [4.492, 6.494, 20.811], [0.223, 9.551, 14.41], [1.513, 6.715, 13.401], [9.447, 3.978, 18.827], [1.703, 0.606, 18.885], [6.534, 9.366, 13.467], [4.784, 10.21, 16.756], [0.378, 2.486, 19.013], [5.399, 2.49, 19.252], [7.296, 5.842, 15.544], [4.794, 8.578, 11.661], [3.945, 8.02, 15.376], [9.061, 8.02, 12.791], [2.544, 4.272, 20.458]]}, "structure_after_r2SCAN": {"cell_angstrom": [10.5, 10.5, 30.0], "elements": "O Si O O O O Si O O O Si O O O Si O O Si O Si O Si O O O Si O Si Si O Si Si O O O O Si O O O O O Si O O O O O Si Si Si Si O O O O O O O O Si O O Si Si Si O O Si O Si O Hf O O O Hf Hf Hf O O O Hf Hf O O O Hf Hf O O Hf O O O O Hf O O Hf Hf Hf O O O O O O Hf O Hf O O O O O Hf O Hf Hf O Hf O Hf O O O O O O Hf O Hf O O O O O Hf Hf O O O O Zr Zr O Zr O Zr O O Ge O O O O O O O O Zr Zr O O O O Ge", "tags": "101011110110010110111010100010111101110000100001001010100100000101101100222222211122122112121111122112221122211121212121212121212211221212111211111111111111111111111111", "positions_angstrom": [[1.328, 0.901, 11.408], [9.276, 6.598, 9.186], [3.914, 1.061, 11.399], [2.996, 5.014, 5.469], [8.602, 3.363, 14.18], [8.151, 2.518, 19.94], [2.313, 6.307, 12.076], [9.321, 0.979, 10.44], [1.563, 6.036, 7.2], [8.966, 6.176, 10.683], [10.304, 1.532, 11.562], [9.256, 2.443, 7.754], [2.486, 1.594, 9.194], [11.167, 2.282, 14.487], [8.118, 1.306, 7.643], [7.6, 9.691, 10.873], [2.573, 7.558, 11.079], [5.619, 5.34, 8.74], [6.693, 1.502, 11.536], [2.592, 1.763, 10.753], [7.079, 7.316, 11.903], [3.418, 9.474, 7.724], [7.651, 0.61, 18.426], [8.483, 7.932, 8.668], [5.169, 1.069, 13.658], [4.455, 5.193, 6.172], [5.246, 6.572, 5.81], [1.819, 4.564, 6.537], [9.578, 2.134, 14.302], [4.248, 5.209, 7.83], [5.24, 1.75, 12.22], [0.978, 3.98, 10.628], [2.408, 6.443, 16.475], [1.19, 5.437, 11.249], [0.328, 7.123, 9.133], [3.765, 5.599, 12.328], [6.771, 8.87, 11.988], [3.253, 9.138, 13.349], [0.644, 3.569, 9.041], [4.739, 2.2, 7.887], [10.146, 8.079, 6.759], [4.772, 8.794, 7.148], [8.604, 6.761, 12.15], [6.522, 4.073, 8.221], [7.016, 1.912, 6.609], [3.622, 9.763, 9.326], [6.17, 6.789, 8.268], [2.415, 3.316, 11.022], [5.922, 2.996, 7.13], [5.887, 7.631, 6.895], [7.704, 0.755, 10.511], [8.675, 8.676, 7.243], [2.112, 2.053, 16.794], [8.685, 10.321, 7.291], [10.382, 3.139, 11.495], [0.257, 4.085, 6.434], [2.465, 3.141, 7.058], [8.755, 5.601, 13.215], [2.119, 8.528, 7.577], [7.323, 1.287, 9.058], [10.026, 3.853, 7.887], [3.101, 0.407, 6.99], [5.366, 3.873, 5.87], [5.154, 4.854, 11.916], [0.922, 7.451, 7.639], [7.568, 4.746, 14.085], [4.857, 3.271, 12.042], [9.201, 5.213, 8.288], [5.96, 3.978, 16.411], [5.43, 5.243, 10.337], [3.167, 1.871, 7.738], [7.318, 8.254, 6.405], [10.912, 2.317, 22.62], [9.557, 9.321, 24.081], [4.306, 5.817, 24.09], [9.556, 5.816, 24.082], [10.924, 5.816, 22.613], [8.255, 4.064, 23.719], [10.924, 9.318, 22.612], [10.593, 5.847, 20.366], [8.027, 9.241, 19.952], [10.512, 9.32, 20.414], [3.01, 7.566, 23.72], [8.261, 7.567, 23.712], [2.454, 4.308, 18.606], [9.498, 0.581, 22.13], [7.107, 2.319, 24.148], [1.298, 9.271, 18.744], [6.271, 5.815, 18.76], [4.248, 4.059, 22.139], [2.955, 2.435, 20.171], [3.002, 0.569, 23.727], [10.658, 2.301, 20.473], [2.146, 7.442, 18.857], [5.129, 2.656, 16.92], [10.374, 5.826, 16.558], [8.775, 6.907, 16.544], [1.854, 2.317, 24.15], [6.777, 4.064, 22.335], [6.517, 9.443, 18.542], [3.97, 0.996, 16.878], [5.672, 5.817, 22.618], [1.528, 4.064, 22.337], [7.116, 5.822, 24.14], [8.997, 8.541, 15.579], [2.755, 9.328, 20.376], [4.261, 7.569, 22.136], [6.776, 0.571, 22.336], [5.66, 2.318, 22.627], [5.534, 1.954, 20.582], [3.943, 0.494, 20.147], [7.06, 4.067, 17.662], [7.118, 9.316, 24.142], [5.134, 4.118, 19.311], [6.787, 7.569, 22.324], [7.35, 7.54, 17.993], [8.255, 0.57, 23.719], [10.573, 0.638, 18.418], [5.672, 9.319, 22.62], [1.082, 5.85, 18.095], [4.298, 2.32, 24.108], [3.757, 7.522, 20.137], [9.499, 4.058, 22.131], [9.423, 4.104, 20.046], [1.865, 5.82, 24.144], [1.352, 9.222, 16.69], [4.306, 9.32, 24.092], [3.108, 0.095, 15.332], [1.528, 0.571, 22.336], [4.247, 0.581, 22.141], [4.955, 9.739, 14.42], [5.155, 5.389, 16.79], [3.003, 4.064, 23.726], [9.548, 2.319, 24.099], [3.005, 5.73, 20.662], [1.539, 7.568, 22.327], [9.33, 0.873, 15.353], [9.512, 7.569, 22.126], [9.19, 0.592, 19.877], [9.146, 7.53, 20.026], [4.75, 7.427, 18.218], [1.864, 9.314, 24.143], [10.144, 7.658, 18.349], [5.172, 0.633, 18.527], [2.096, 8.252, 14.808], [1.012, 0.665, 15.707], [8.111, 5.675, 19.69], [3.356, 9.296, 11.249], [6.356, 3.783, 14.914], [9.172, 9.563, 13.969], [6.407, 5.065, 12.882], [9.473, 1.133, 12.915], [4.085, 6.8, 16.669], [5.348, 9.295, 20.271], [5.579, 6.352, 20.476], [0.712, 9.696, 14.202], [1.725, 6.808, 13.506], [10.488, 3.907, 18.395], [2.7, 0.404, 18.479], [6.985, 9.414, 13.542], [5.479, 10.056, 16.342], [1.417, 2.439, 18.694], [6.416, 2.337, 18.867], [7.64, 5.814, 15.396], [5.219, 9.125, 11.753], [4.242, 7.856, 15.296], [9.389, 8.121, 12.615], [3.558, 4.166, 20.135]]}, "run_times": ["melt and quench of 2 cells with the learned potential PET-MAD, 64 runs (168 atoms): 2,061 to 4,903 s each on 4 vCPUs (AMD EPYC, Intel Xeon).", "r²SCAN relaxation, 128 runs (168 atoms): 101 to 600 s each on 16 vCPUs (AMD EPYC, Intel Xeon).", "HSE06 single point, 4 runs (168 atoms): 434 to 776 s each on 16 vCPUs (AMD EPYC, Intel Xeon)."]}